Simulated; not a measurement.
{"formula": "BaInGa", "space_group": "C2/m", "property": "surface energy and work function", "of": {"face": "(0 0 1)", "termination": "Ba, with In at 0.30 Å beneath it as cut"}, "method": {"name": "r²SCAN on a slab", "program": "dft", "known_error": "In our r²SCAN tests, work functions were 0.2 eV too low on average and up to 0.7 (37 faces of 16 crystals), and five elements' mean surface energies within 21% of measurement; compounds' are untested."}, "notes": ["The surface stress is rough: in our test on one face of a metal, it went from 0.8 to 1.9 N/m with the mesh and the thickness.", "The slab is bare and stoichiometric. A learned potential (PET-OMat) chose its cut and starting positions, from which r²SCAN relaxed it. A reconstruction may have been missed, and no other thickness was tried."], "structure": {"cell": {"a": 11.696, "b": 5.072, "c": 8.232, "beta": 134.1}, "sites": [["Ba", "4i", 0.2497, 0, 0.3045], ["In", "4i", 0.0785, 0, 0.7462], ["Ga", "4i", 0.4325, 0, 0.0827]], "relaxed_in": "r²SCAN", "starting_structure": "a calculated one from the Materials Project", "slab": {"atoms": 18, "thickness_A": 17.7, "surface_cell": {"a": 5.07, "b": 6.37, "gamma": 113.4}}}, "values": {"surface_energy_J_per_m2": 0.46, "work_function_eV": 2.48, "tensile_surface_stress_averaged_over_directions_N_per_m": 1.1, "outer_atoms_move_out_from_slab_middle_A": {"Ba": 0.11}}, "ground_state": {"method": "r²SCAN", "program": "dft", "energy_above_hull_meV_per_atom": 34, "magnetic_order": "none"}, "notes_on_the_results": {"notes": ["The cut breaks 13.5 Ba–In (3.87 Å), 10.1 Ba–Ba (4.09 to 4.29 Å), 6.7 Ba–Ga (3.63 Å) and 3.4 In–In (3.07 Å) bonds per nm², for the two new faces together."]}, "run_times": {"this_property": ["The learned potential PET-OMat, first guess at the structure, which DFT may not use (6 atoms): 8 s on 4 vCPUs (AMD EPYC).", "The learned potential PET-OMat, screening and relaxations of candidate slabs, 3 runs (at most 112 atoms): from 21 s (1 face) to 2.3 min (14 faces) on 16 vCPUs, summing to 3.6 min.", "r²SCAN relaxation in a fixed cell, 3 runs (cell with vacuum): from 34 s (18 atoms, 64 k-points, 4 steps) to 42 s (18 atoms, 64 k-points, 5 steps) on 16 vCPUs (Intel Xeon), summing to 1.9 min.", "r²SCAN single point, 6 runs: from 23 s (6 atoms, 11×11×11 k-mesh) to 72 s (30 atoms, 49 k-points, cell with vacuum) on 16 vCPUs (Intel Xeon), summing to 4.7 min.", "Together these used 2.7 vCPU-hours.", "These runs were for 3 cuts of its faces together."]}}